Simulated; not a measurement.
{"formula": "OsGa3", "space_group": "P4_2/mnm", "property": "point defect", "of": {"defect": "Ga vacancy", "site": ["Ga", "4c", 0, 0.5, 0]}, "method": {"name": "HSE06 supercell at one k-point, with the atoms held where r²SCAN left them after a search in PBEsol, and corrected for its size", "program": "VASP 6.6.1, with our DFT code for the band gap and the permittivities, and pydefect 0.10.1 for the correction"}, "notes": ["VASP then ran HSE06 on four of the defect's structures and on the perfect cell, with the atoms held. Those are the states that were stable in r²SCAN or might become so, and the hybrid hasn't tested any other charge. The valence-band top is the perfect cell's highest level, moved by r²SCAN's step from its k-point to the true top, and the gap of 1.1 eV is HSE06's by our DFT code. These values leave out spin–orbit coupling, which hardly changes the ground state's gap.", "The remaining notes are on the crystal's structure and ground state.", "In an intermetallic compound, boride, carbide or silicide of a transition metal, the gap in r²SCAN can be too wide as well as too narrow."], "caution": "Some of these results are doubtful; see the notes after them.", "values": {"host_band_gap_eV": 1.15, "stable_charges": null, "transition_levels": [{"charges": "-1/-3", "above_valence_band_eV": null, "below_conduction_band_eV": null}]}, "structure": {"cell": {"a": 6.483, "c": 6.788}, "sites": [["Os", "4f", 0.161, 0.161, 0], ["Ga", "4c", 0, 0.5, 0], ["Ga", "8j", 0.3456, 0.3456, 0.266]], "relaxed_in": "r²SCAN", "starting_structure": "a calculated one from the Materials Project"}, "ground_state": {"method": "r²SCAN", "program": "our DFT code", "energy_above_hull_meV_per_atom": 0, "magnetic_order": "none"}, "notes_on_the_results": {"notes": ["Charges from +3 to −3 were calculated, in a supercell of 64 atoms whose images lie 11.4 Å apart. There, at one mean-value k-point, away from Γ, VASP relaxed 16 defect structures with PBEsol, and then, with r²SCAN, the best at each charge that the defect held. A relaxation stops, often at its first step in the second functional, once it is predicted to gain under 4 meV more in the first or 8 meV in the second, and that gain is counted. One that runs out of steps may have up to 50 meV left. The size correction (after Kumagai and Oba) uses a static permittivity of 27 to 31 by axis. Of two sites it is on the one that is lowest at a charge of +1, by 0.18 eV in PBEsol. Its other charges were started only there, and on another site its levels may differ.", "A charge of +1 isn't counted, since its last carriers are probably the band's own, which only so small a cell holds near the defect.", "As the Fermi level rises through the gap, the defect's charge seems to go from +1 to −1, then −3. (+1/−1) isn't settled: at a charge of 0, its hole might trap itself in so polar a crystal, and no distortion that would trap it was calculated. Whatever that state's energy, the charges +1 and −1 cross 0.55 eV above the valence-band top and 0.59 eV below the conduction-band bottom, so the acceptor level is at least that deep. The charge of +1 may not be stable at all, since the state at a charge of 0 may lie lower. (−1/−3) isn't settled: at a charge of −2, its hole might trap itself in so polar a crystal, and no distortion that would trap it was calculated. Whatever that state's energy, the charges −1 and −3 cross 0.72 eV above the valence-band top and 0.42 eV below the conduction-band bottom. The charge of −1 may not be stable at all, since the state at a charge of −2 may lie lower.", "Counting from the valence-band top, the study from r²SCAN's energies, in the same gap, has (+1/−1) unsettled at 0.49 eV; (−1/−3) unsettled at 0.58 eV. Not all of that study's levels are settled.", "At a charge of +1, its 2 nearest Os (at first 2.43 Å away) move about 0.05 Å outwards, and its 4 nearest Ga (at first 2.92 Å away) move by under 0.05 Å on average. At a charge of −1, its 2 nearest Os (at first 2.43 Å away) move about 0.15 Å outwards, and its 4 nearest Ga (at first 2.92 Å away) move about 0.15 Å inwards. At a charge of −3, its 2 nearest Os (at first 2.43 Å away) move about 0.15 Å outwards, and its 4 nearest Ga (at first 2.92 Å away) move about 0.25 Å inwards.", "At a charge of −1 a carrier has a wide orbital, which in so small a cell gains up to 0.11 eV too much by exchange with itself, so it may be bound that much less.", "This method has missed carriers that trap themselves on low-spin Co in its oxides, so it may miss one on Os here, and a level near a band edge may in truth be deeper. Not every starting structure settled in the search for a distortion that traps an electron at a charge of +1, so a lower state at a charge of 0 may have been missed."], "on_the_method": {"known_error": "This sort of defect wasn't checked systematically, but donors' levels deeper than 0.1 eV were 0.3 eV from measured ones on average, and anion vacancies' 0.5 eV."}}, "run_times": {"this_property": ["Our DFT code, r²SCAN single point (16 atoms, 36 k-points): 8 s on 4 vCPUs (AMD EPYC).", "Our DFT code, HSE06 single point with band energies (16 atoms, 54 k-points, bands at 4 k-points): 3.7 min on 16 vCPUs (Intel Xeon).", "Our DFT code, r²SCAN single point with band energies (16 atoms, 5×5×5 k-mesh, bands at 4 k-points): 21 s on 4 vCPUs (Intel Xeon).", "Our DFT code, r²SCAN DFPT Γ-point phonons, permittivity and Born charges with their ground state (16 atoms, 5×5×5 k-mesh, further k-points of its own for the field's response): 2.9 min on 16 vCPUs (Intel Xeon).", "pydefect, finite-size charge corrections, 23 runs: 1 to 3 s each on 4 vCPUs, summing to 45 s.", "Its runs, timed or not, include those on the perfect crystal, and the semilocal search for the defect's structures."]}}